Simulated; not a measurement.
{"formula": "Ac2MgGa7", "space_group": "P-4m2", "property": "electric field gradients and quadrupole couplings", "method": {"name": "r²SCAN", "program": "our DFT code", "known_error": "In our tests on 74 crystals, 83 quadrupole couplings of various elements lay typically 10% from the measured ones, and within 25% four times in five, though small ones can be far off."}, "notes": ["The gradients are for atoms at rest. Vzz is the tensor's principal value of largest size. A coupling is the size of eQVzz/h, for the isotope's tabulated quadrupole moment Q (Stone, IAEA, INDC(NDS)-0833, 2021). A site's number counts its element's sites in the structure's order.", "We haven't compared a gradient at Ac with measurement, so the known error doesn't cover it.", "The values leave out spin–orbit coupling."], "caution": "Some of these results are doubtful; see the notes after them.", "structure": {"cell": {"a": 4.55, "c": 10.622}, "sites": [["Ac", "2g", 0, 0.5, 0.2588], ["Mg", "1a", 0, 0, 0], ["Ga", "1b", 0.5, 0.5, 0], ["Ga", "1c", 0.5, 0.5, 0.5], ["Ga", "1d", 0, 0, 0.5], ["Ga", "2g", 0, 0.5, 0.6235], ["Ga", "2g", 0, 0.5, 0.8619]], "relaxed_in": "r²SCAN", "starting_structure": "a calculated one from the Alexandria database"}, "values": {"sites": {"Ac": {"Vzz_1e21_V_per_m2": 10.7, "asymmetry": 0.56}, "Mg": {"Vzz_1e21_V_per_m2": -1.42, "asymmetry": 0.0, "isotope": "25Mg", "quadrupole_coupling_size_MHz": 6.83, "highest_NQR_line_MHz": 2.05}, "Ga1": {"Vzz_1e21_V_per_m2": -3.29, "asymmetry": 0.0, "Vzz_axis": "along c", "isotope": "69Ga", "quadrupole_coupling_size_MHz": 13.6, "highest_NQR_line_MHz": 6.79}, "Ga2": {"Vzz_1e21_V_per_m2": -6.14, "asymmetry": 0.0, "Vzz_axis": "along c", "isotope": "69Ga", "quadrupole_coupling_size_MHz": 25.4, "highest_NQR_line_MHz": 12.7}, "Ga3": {"Vzz_1e21_V_per_m2": -6.58, "asymmetry": 0.0, "Vzz_axis": "along c", "isotope": "69Ga", "quadrupole_coupling_size_MHz": 27.2, "highest_NQR_line_MHz": 13.6}, "Ga4": {"Vzz_1e21_V_per_m2": -0.23, "asymmetry": 0.06, "Vzz_axis": "along c (towards a neighbouring Ga)", "isotope": "69Ga", "quadrupole_coupling_size_MHz": 0.939, "highest_NQR_line_MHz": 0.47}, "Ga5": {"Vzz_1e21_V_per_m2": -5.93, "asymmetry": 0.34, "Vzz_axis": "at right angles to c", "isotope": "69Ga", "quadrupole_coupling_size_MHz": 24.5, "highest_NQR_line_MHz": 12.5}}}, "ground_state": {"method": "r²SCAN", "program": "our DFT code", "energy_above_hull_meV_per_atom": 11, "magnetic_order": "none"}, "repeats": [{"of": "a calculation of field gradients", "report": ["Electric field gradients at Ga, by VASP in r²SCAN, for the crystal at rest. Vzz is the tensor's principal value of largest size, in 10²¹ V/m², and η its asymmetry. C_Q is the size of eQVzz/h, for ⁶⁹Ga, which has spin 3/2 and Q = +171 mb. Every atom is held where it was in our DFT code's calculation of the field gradients.", "Ga1: Vzz = −3.05 along c and η = 0, so ⁶⁹Ga has C_Q = 12.6 MHz and its NQR line at 6.31 MHz.", "Ga2: Vzz = −5.61 along c and η = 0, so ⁶⁹Ga has C_Q = 23.2 MHz and its NQR line at 11.6 MHz.", "Ga3: Vzz = −6.05 along c and η = 0, so ⁶⁹Ga has C_Q = 25.0 MHz and its NQR line at 12.5 MHz.", "Ga4: Vzz = −0.31 along c (towards a neighbouring Ga) and η = 0.01, so ⁶⁹Ga has C_Q = 1.29 MHz and its NQR line at 0.647 MHz. A coarser mesh of k-points changes it by 10%.", "Ga5: Vzz = −5.59 at right angles to c and η = 0.40, so ⁶⁹Ga has C_Q = 23.1 MHz and its NQR line at 11.9 MHz.", "Of these sites Ga3 counts, since its gradient is the largest.", "Vzz at other sites: Ac +10.5, Mg −1.62.", "In our tests in r²SCAN, gradients of over 10²¹ V/m² differed between the two codes by 2.5% in the median, and by 14% or more at one site in ten.", "The number of sites follows from the structure, which the repeat holds, so it isn't checked."]}], "notes_on_the_results": {"notes": ["At Ga4, a coarser mesh of k-points changes the gradient by 14%.", "By Löwdin's projections, Ga2's p orbital along the axis of Vzz holds 0.77 electrons, and the two across it 0.61 each on average; Ga3's p orbital along the axis of Vzz holds 0.77 electrons, and the two across it 0.61 each on average; Ga5's p orbital along the axis of Vzz holds 1.03 electrons, and the two across it 0.75 each on average. These counts move charge from anions to cations, so they compare only between sites with like neighbours, and to about 0.03 electron. In our tests such counts followed large changes of a gradient, but not always those of about 10%.", "At Ac and Mg, a coarser mesh of k-points may change the gradient by up to a quarter, or by 0.04 × 10²¹ V/m² where it is small."]}, "run_times": {"this_property": ["Our DFT code, r²SCAN single point with electric field gradients (10 atoms, 1,800 k-points): 54 s on 16 vCPUs (Intel Xeon).", "Our DFT code, r²SCAN single point with electric field gradients (10 atoms, 800 k-points): 1.7 min on 4 vCPUs (Intel Xeon).", "Our DFT code, r²SCAN single point (10 atoms, 384 k-points): 95 s on 4 vCPUs (Intel Xeon).", "Together these used 28 vCPU-minutes."]}}